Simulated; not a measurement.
{"fragment": "CH3CH2CH2", "formula": "C3H7", "face": "Mo(110)", "about": "Part of a network of reactions for the thermal atomic layer deposition of Mo on itself. The slab was cut from the crystal at rev-vdW-DF2's lattice (a = 3.149 Å), and is 6.7 Å thick, with its lowest 50% of atoms held. In rev-vdW-DF2's tests of this slab with Cl, CO and an adatom, a finer k-mesh than the energies' moved an energy of adsorption by up to 0.03 eV (1.5%), a wider cell (where the site was the same) by 0.02 eV (0.8%), and more held layers by 0.02 eV (0.9%), where the percentages are of those energies' mean size. ", "method": "Plane-wave PAW DFT. rev-vdW-DF2 made the structures and vibrations, from starts that learned potentials proposed, and r²SCAN+rVV10, optB88-vdW and RPBE are single points on those structures. optB88-vdW is close kin to rev-vdW-DF2, so their agreement shows little, and RPBE has no dispersion, so it binds large fragments too weakly. A star marks what is adsorbed. Each fragment is alone in its cell on a clean face, where a film that grows is crowded and rough. Energies are electronic, with no zero-point energy unless they say so. The slab is Mo64, with its lowest 32 atoms held, in a cell of 1.12 nm² by 25 Å, with a dipole correction. Its k-mesh is 2×2 shifted for structures and 3×3 for energies, which are extrapolated from a Gaussian smearing of 0.2 eV. Each energy had a search for lower electronic states. rev-vdW-DF2's also tested for a magnet, and the other methods have spin only where it found one. Free molecules and solids were relaxed in rev-vdW-DF2 too, in cells and meshes of their own, and each method has one cutoff for them and the slab. Atoms count as bonded within 1.22 times the sum of their covalent radii plus 0.1 Å, and hollows of different stacking aren't told apart. Wavenumbers are with the slab held still, so by the reduced mass the stretch of a bond to one of its atoms is too low, by up to about half where that atom is much the lighter.", "search": "The learned potential PET-MAD relaxed 48 starts, which were made by docking it at random sites. It then tried 32 changes to the lowest. Another learned potential relaxed 96 more starts. DFT relaxed 5 of the proposed structures.", "known_errors": ["Against 9 binding energies of H, O and small molecules on Ru, Rh and Ir, derived from measurements, the mean absolute error was 0.33 eV (29% of the mean size) in rev-vdW-DF2, 0.49 (43%) in r²SCAN+rVV10, 0.33 (29%) in optB88-vdW and 0.29 (25%) in RPBE. In rev-vdW-DF2, all of them were too strong. RPBE's error is mostly that of NH₃ and two alkanes, which it binds too weakly or not at all. In rev-vdW-DF2, 7 differences between them of over 0.2 eV (0.61 on average) were 25% off, and 100% had the right sign. So rev-vdW-DF2 missed our pass mark (0.2 eV and 25%, with differences under 50% off and 85% right in sign). Trends between faces are barely tested. No measured case had a halogen, a precursor or a large ligand, or was on Mo or a compound.", "A random 75 early fragments were searched again, about three times as hard and from another seed. In rev-vdW-DF2 that found a state over 0.1 eV lower (3% of a mean formation energy) in 6 of them, by at most 0.8 eV. The larger ones among them had had about 50 to 65 starts on PET-MAD, where later ones have 112."], "formation_energy_eV": {"reaction": "3 CH4(g) → CH3CH2CH2* + 2.5 H2(g)", "rev-vdW-DF2": 0.89, "r²SCAN+rVV10": 0.94, "optB88-vdW": 0.97, "RPBE": 2.1, "range": "1.21 eV, 99% of their mean size (0.08 eV without RPBE)", "signs": "agree"}, "in_rev-vdW-DF2": {"bonded": "C to 3 Mo; H to 1 Mo (×3); C to 1 Mo", "bonds_to_the_slab_Å": {"C1–Mo(s)": [2.25, 2.46, 2.47], "H2–Mo(s)": [2.16], "H3–Mo(s)": [2.16], "C4–Mo(s)": [2.53], "H5–Mo(s)": [2.02]}, "own_bonds_Å": {"C1–C4": 1.52, "C4–H5": 1.17, "C4–C7": 1.52}, "bader_charge_e": -0.5, "bader_charges_e": {"C1": -0.45, "C4": -0.0, "C7": 0.03}, "work_function_eV": {"clean": 4.84, "with_it": 4.21}, "d_band_centre_of_the_bonded_atoms_when_clean_eV": -0.21, "largest_move_of_a_slab_atom_Å": 0.1, "wavenumbers_cm-1": "73 87 170 190 235 268 391 469 631 716 864 995 1022 1031 1140 1153 1233 1264 1282 1355 1427 1434 1526 2163 2560 2575 2923 2968 2994 3016", "poses_and_their_eV_above_it_on_the_structures_mesh": [["C to 3 Mo; H to 1 Mo (×3); C to 1 Mo", 0.0], ["C to 3 Mo; H to 1 Mo (×3); C to 1 Mo", 0.04], ["C to 3 Mo; H to 1 Mo (×3); C to 1 Mo", 0.06]], "structure_Å": "C1 0.00 0.00 1.79; H2 0.00 -1.10 2.08; H3 1.04 0.35 2.08; C4 -1.03 0.76 2.62; H5 -1.82 1.32 1.96; H6 -1.68 0.05 3.15; C7 -0.46 1.82 3.54; H8 0.13 1.35 4.34; H9 0.21 2.50 2.98; H10 -1.26 2.43 3.99; Mo(s) -0.28 -1.70 0.03; Mo(s) -1.21 0.86 0.09; Mo(s) 1.52 0.84 0.03"}, "run_times": ["a search for a fragment's poses with the learned potential PET-MAD (74 atoms): 141 s on 16 vCPUs (AMD EPYC).", "relaxations with a learned potential, and not DFT (74 atoms): 17 s on one shared H100.", "rev-vdW-DF2 relaxation of a slab, 6 runs (64 to 74 atoms): 29 to 226 s each on 16 vCPUs (AMD EPYC).", "rev-vdW-DF2 single point on a slab, with a search for lower electronic states, 3 runs (64 to 74 atoms): 20 to 330 s each on 16 vCPUs (AMD EPYC).", "r²SCAN+rVV10 single point on a slab, with a search for lower electronic states, 2 runs (64 to 74 atoms): 166 to 183 s each on 16 vCPUs (AMD EPYC).", "optB88-vdW single point on a slab, with a search for lower electronic states, 2 runs (64 to 74 atoms): 41 to 48 s each on 16 vCPUs (AMD EPYC).", "RPBE single point on a slab, with a search for lower electronic states, 2 runs (64 to 74 atoms): 39 to 45 s each on 16 vCPUs (AMD EPYC).", "rev-vdW-DF2 force constants of an adsorbate by finite differences in the DFT code, 2 runs (74 atoms): 348 to 380 s each on 16 vCPUs (AMD EPYC)."]}